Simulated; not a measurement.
{"formula": "V3As2O9", "space_group": "P4bm", "property": "altermagnetism and spin splitting", "method": {"name": "r²SCAN+U+rVV10 (U = 1 eV on V)", "program": "dft", "known_error": "Its classing of a given order agreed with a second analysis for all 137 antiferromagnets in our tests, so it is as sure as the calculated order and structure."}, "notes": ["These values belong to the calculated collinear order, which may well not be the real one, and another order would have others.", "The remaining notes are on the crystal's structure and ground state.", "r²SCAN+U+rVV10 can choose the wrong magnetic order, or give one to a crystal that really has none.", "A U can give moments to a compound with one d electron that really has none, as it does the metal SrVO₃, and VO₂, whose ions really pair."], "caution": "The crystal's structure or ground state is in some doubt; see the notes after the results.", "structure": {"cell": {"a": 9.048, "c": 4.178}, "sites": [["V", "2a", 0, 0, 0], ["V", "4c", 0.1136, 0.6136, 0.061], ["As", "4c", 0.298, 0.798, 0.6941], ["O", "2a", 0, 0, 0.3847], ["O", "4c", 0.1182, 0.6182, 0.4488], ["O", "4c", 0.4031, 0.9031, 0.9775], ["O", "8d", 0.1245, 0.8207, 0.9101]], "relaxed_in": "r²SCAN+U+rVV10 (U = 1 eV on V)", "starting_structure": "a calculated one from the Materials Project"}, "values": {"is_altermagnet": false, "largest_spin_moment_within_a_sphere_μB": 0.72, "best_other_order_less_best_altermagnet_meV_per_magnetic_atom": -1.5}, "ground_state": {"method": "r²SCAN+U+rVV10", "program": "dft", "energy_above_hull_meV_per_atom": 28, "magnetic_order": "antiferromagnetic", "kind_of_order_is_decided_in_this_method": false}, "notes_on_the_results": {"notes": ["In the calculated order, spins are opposed in all of the V2–V2 pairs at 2.91 Å and in 1/4 of the V1–V2 pairs at 3.65 Å. An element's sites are numbered as they come in the structure. The real crystal's pattern can be another.", "It isn't an altermagnet, since a translation takes one spin's atoms to the other's, which makes the two spins' bands the same at every k-point. Of the orders that were searched, the best altermagnet lies 1.5 meV per V higher. That compares the best order of each sort on the structure and k-points of the search's rougher runs, and so leaves out what each gains by relaxing.", "The remaining notes are on the crystal's structure and ground state.", "The crystal lies 28 meV per atom above another structure of this formula, one from the Materials Project in space group Cm.", "The magnetic order is undecided, since the lowest states are too close to rank with confidence."]}}